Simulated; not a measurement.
{"formula": "Ba2Sr2Ca15", "space_group": "R-3m", "property": "relaxed structure and formation energy", "method": {"name": "r²SCAN", "program": "dft", "known_error": "On alloys and other crystals with few anions or none in our tests, it missed measured formation enthalpies by 0.05 eV per atom and volumes by 1.5% on average. Its competing phases and elements may have used any of our builds. Put on one zero, their energies agreed within 0.13 meV per atom in nine of ten, but about one magnetic run in fifty ended in another state."}, "notes": ["A learned potential took the relaxation's first steps, and DFT finished it. No distortion of lower symmetry was looked for, except any that an order of spins or orbitals brings, so the crystal may be unstable against one.", "The hull is built from a list of measured and predicted phases of these elements, in the same method. Most of those were relaxed by a learned potential and then loosely by DFT, which in a few left the potential's cell as it was.", "The states at the Fermi level are averaged over about 0.1 eV.", "A label such as Ca1 counts that element's sites, in the structure's order.", "The formation energy is relative to bcc Ba, fcc Sr (ferromagnetic in r²SCAN, unlike the real metal; the moments lower that metal by about 8 meV per Sr atom) and fcc Ca.", "Our list of phases has no other structure of this formula, so none was compared."], "caution": "Some of these results are doubtful; see the notes after them.", "structure": {"cell": {"a": 13.026, "c": 19.313}, "sites": [["Ba", "6c", 0, 0, 0.3354], ["Sr", "6c", 0, 0, 0.0997], ["Ca", "9d", 0.5, 0, 0.5], ["Ca", "18f", 0.3011, 0, 0], ["Ca", "18h", 0.1635, 0.8365, 0.485]], "relaxed_in": "r²SCAN", "before_relaxation": {"source": "a calculated one from the Alexandria database", "space_group": "R-3m", "cell": {"a": 12.904, "c": 19.129}, "sites": [["Ba", "6c", 0, 0, 0.337], ["Sr", "6c", 0, 0, 0.1002], ["Ca", "9d", 0.5, 0, 0.5], ["Ca", "18f", 0.3019, 0, 0], ["Ca", "18h", 0.1645, 0.8355, 0.4862]]}}, "values": {"formation_energy_eV_per_atom": 0.07, "energy_above_hull_meV_per_atom": 75, "cohesive_energy_eV_per_atom": 1.98, "band_gap_eV": 0.0, "states_at_fermi_level_per_eV_per_atom": 1.06, "unenhanced_sommerfeld_coefficient_mJ_per_K2_per_mol_of_atoms": 2.5, "density_g_per_cm3": 1.84, "volume_Å3_per_atom": 49.79, "magnetic_order": "ferromagnetic", "kind_of_order_is_decided_in_this_method": false, "net_moment_μB_per_formula_unit": 0.8, "dimensions_of_bonding": 3, "is_polar": false, "nearest_neighbours_Å": {"Ca–Ca": 3.73, "Sr–Sr": 3.85, "Ba–Sr": 4.55}, "neighbours": {"Ba": "1 Sr at 4.55 Å and 9 Ca (6 at 4.57 and 3 at 4.69 Å)", "Sr": "1 Sr at 3.85 Å, 12 Ca (3 at 3.98, 3 at 4.15 and 6 at 4.37 Å) and 1 Ba at 4.55 Å", "Ca1": "8 Ca (4 at 3.79 and 4 at 3.81 Å) and 2 Sr at 3.98 Å", "Ca2": "8 Ca at 3.79 to 4.04 Å, 2 Sr at 4.37 Å and 2 Ba at 4.57 Å", "Ca3": "8 Ca at 3.73 to 4.04 Å, 1 Sr at 4.15 Å and 1 Ba at 4.69 Å"}, "lowest_mixture_of_other_formulas": [{"formula": "Ca", "share_of_atoms": 0.745}, {"formula": "Sr2Ca", "space_group": "P-3m1", "share_of_atoms": 0.134, "formation_energy_eV_per_atom": -0.01, "structure_is_from": "our own calculations"}, {"formula": "Ba13Sr2", "space_group": "P-1", "share_of_atoms": 0.121, "formation_energy_eV_per_atom": -0.022, "structure_is_from": "Alexandria"}], "energy_above_that_mixture_meV_per_atom": 75}, "notes_on_the_results": {"notes": ["The magnetic order is undecided, since no order with opposed spins was tried. DFT often gives a metal weak moments that the real one lacks, so this one's may not be real."]}, "run_times": {"relaxation_and_ground_state": ["The learned potential PET-MAD, first guess at the structure, which DFT may not use (19 atoms): 12 s on 4 vCPUs (AMD EPYC).", "r²SCAN single point, 3 runs (19 atoms, spin-polarised): from 16 s to 76 s (both of those: 50 k-points, light settings) on 16 vCPUs, summing to 2.7 min.", "r²SCAN single point (19 atoms, 50 k-points, light settings): 25 s on 4 vCPUs (Intel Xeon).", "r²SCAN relaxation, 4 runs (19 atoms): from 30 s (108 k-points, 4 steps) to 65 s (50 k-points, spin-polarised, 6 steps) on 16 vCPUs, summing to 2.8 min.", "r²SCAN single point with band energies (19 atoms, 108 k-points, bands at 35 k-points, spin-polarised): 49 s on 16 vCPUs (AMD EPYC).", "Together these used 1.7 vCPU-hours."]}}